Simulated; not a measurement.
{"formula": "Bi2NiPtO8", "space_group": "P2/m", "property": "magnetic ground state among collinear orders", "method": {"name": "r²SCAN+U (U = 2.4 eV on Ni)", "program": "dft", "known_error": "On oxides and halides with a U in our tests, it told rightly whether a magnet has a net moment or is an antiferromagnet in 158 of 184, missed measured ordered moments by 0.3 μB on average, and gave an order to 10 of 11 that really have none. Its competing phases and elements may have used one too. Put on one zero, their energies agreed within 0.13 meV per atom in nine of ten, but about one magnetic run in fifty ended in another state."}, "notes": ["The moments are spins alone, and a site's is that within a sphere whose radius is about 0.4 of its atom's shortest bond.", "The values with spin–orbit coupling rest on a further run, with no atom moved and the spins started along c. All the others leave it out.", "The ground state's two gaps alone don't show whether spin–orbit coupling has inverted the bands."], "caution": "Some of these results are doubtful; see the notes after them.", "structure": {"cell": {"a": 4.683, "b": 6.623, "c": 4.691, "beta": 90.71}, "sites": [["Bi", "2i", 0, 0.2459, 0], ["Ni", "1g", 0.5, 0, 0.5], ["Pt", "1h", 0.5, 0.5, 0.5], ["O", "2m", 0.2038, 0, 0.8006], ["O", "2n", 0.2064, 0.5, 0.8018], ["O", "4o", 0.3133, 0.2561, 0.32]], "relaxed_in": "r²SCAN+U (U = 2.4 eV on Ni)", "starting_structure": "a calculated one from the Alexandria database"}, "values": {"magnetic_order": "antiferromagnetic", "kind_of_order_is_decided_in_this_method": true, "net_moment_μB_per_formula_unit": 0.0, "site_moments_μB": {"Ni": [1.64, -1.64]}, "with_spin_orbit": {"sizes_of_spin_moments_μB": {"Ni": 1.64}}, "without_it_on_the_same_k_points": {"sizes_of_spin_moments_μB": {"Ni": 1.64}}, "list_of_orders": [{"order": "the ground state's order (spins opposed in all of the Ni–Ni pairs at 4.67 Å, none at 4.70 Å, all at 6.58 Å and none at 6.62 Å)", "energy_meV_per_magnetic_atom": -23}, {"order": "spins opposed in none of the Ni–Ni pairs at 4.67 Å, all at 4.70 Å, all at 6.58 Å and none at 6.62 Å", "energy_meV_per_magnetic_atom": -22}, {"order": "spins opposed in all of the Ni–Ni pairs at 4.67 Å, none at 4.70 Å, all at 6.58 Å and all at 6.62 Å", "energy_meV_per_magnetic_atom": -20}, {"order": "spins opposed in none of the Ni–Ni pairs at 4.67 Å, all at 4.70 Å, all at 6.58 Å and all at 6.62 Å", "energy_meV_per_magnetic_atom": -19.5}, {"order": "parallel spins", "energy_meV_per_magnetic_atom": 0}]}, "ground_state": {"method": "r²SCAN+U", "program": "dft", "energy_above_hull_meV_per_atom": 63}, "notes_on_the_results": {"notes": ["By their coarse meshes of k-points, the list's energies can be several meV off.", "The crystal's structure is within 0.1 Å of space group Cmmm.", "Spins are opposed in half of the Ni–Ni pairs at 4.69 Å and in all at 6.59 Å. The spins form alternating (100) layers, 4.7 Å apart.", "This is the lowest state found from 12 collinear starts. The list's distances and energies, per Ni, are from rougher runs with fewer k-points, on the structure relaxed from parallel spins. With the two compared states relaxed and with the full k-points, this state lies 25 meV per Ni below parallel spins. The list leaves out further states, from −7.1 up.", "The electrons with a U may settle in several states, and this is the lowest that a search found in this cell.", "The crystal comes out as a metal with its U, which suits insulators: a U favours moments, and an order of charges or orbitals that would open a gap can be missed."]}}